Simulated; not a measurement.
{"formula": "ZnScInS4", "space_group": "Imma", "property": "band gap under pressure", "method": {"name": "r²SCAN, from cells of slightly less and more volume with the shape and atoms relaxed, at 0 K", "program": "dft", "known_error": "In our tests of r²SCAN on nine mostly stiff crystals without moments, the gap's dE/d ln V was on average 1.0 eV from the measured one and its dE/dP 7 meV per GPa, though a soft crystal's error per GPa can be many times that."}, "notes": ["The remaining notes are on the crystal's structure and ground state.", "The gap in r²SCAN is typically 20 to 30% too narrow, by our tests."], "values": {"gap_slope_with_pressure_meV_per_GPa": -16.0, "gap_slope_with_log_volume_eV": 1.28, "least_direct_gap_slope_with_log_volume_eV": 1.28, "hydrostatic_bulk_modulus_GPa": 79.9}, "structure": {"cell": {"a": 7.419, "b": 7.496, "c": 10.636}, "sites": [["Zn", "4e", 0, 0.25, 0.6273], ["Sc", "4c", 0.25, 0.25, 0.25], ["In", "4a", 0, 0, 0], ["S", "8h", 0, 0.0109, 0.2492], ["S", "8i", 0.2438, 0.25, 0.0062]], "relaxed_in": "r²SCAN", "starting_structure": "a calculated one from the Alexandria database"}, "ground_state": {"method": "r²SCAN", "program": "dft", "energy_above_hull_meV_per_atom": 20, "band_gap_eV": 1.67, "magnetic_order": "none"}, "notes_on_the_results": {"notes": ["With 2% less and more volume (steps of 0.02 in ln V), and the shape and atoms relaxed, the pressure changes by +1.67 and −1.53 GPa, which is a bulk modulus of 79.9 GPa. Each 1% of volume changes a by 0.35%, b by 0.30% and c by 0.36%.", "The r²SCAN gap changes by −28 meV when squeezed and by +23 meV when stretched, so dE/d ln V is 1.28 eV and dE/dP is −16.0 meV per GPa.", "The gap stays direct, so the least direct gap has nearly the same slope."]}, "run_times": {"this_property": ["r²SCAN relaxation in a fixed cell, 8 runs (14 atoms, 5×5×5 k-mesh): from 8 s to 12 s (both of those: 3 steps) on 16 vCPUs (AMD EPYC), summing to 76 s.", "r²SCAN single point with band energies, 3 runs (14 atoms, 3×3×3 k-mesh, bands at 37 k-points): 18 to 25 s each on 4 vCPUs (Intel Xeon), summing to 62 s.", "Together these used 24 vCPU-minutes."]}}